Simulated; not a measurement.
{"formula": "Cs2Cu3CoF10", "space_group": "P-1", "property": "effective masses", "method": {"name": "r²SCAN+U without spin–orbit coupling or phonons, as the bare bands' conductivity masses, averaged over each edge's carriers at 300 K", "program": "The DFT code and BoltzTraP2 26.3.1"}, "notes": ["A carrier's mass is the harmonic mean over directions.", "The distance to the next band is the least at one k-point, among the states within 0.1 eV of the edge.", "A density-of-states mass is that of one band with both spins which would hold as many carriers.", "The moments are held in their order, which a real crystal may have lost at 300 K. Another order, even of nearly the same energy, can halve or double a heavy mass.", "Values are capped at 50 mₑ. A heavier mass is only rough, and the interpolation's noise can make it far too light.", "These masses can depend strongly on the U, and with the same U two codes differed by a quarter in one of our tests. Real carriers in such a crystal may hop as small polarons, which are left out.", "Coordinates of k are in the reciprocal axes of the conventional cell.", "The remaining notes are on the crystal's structure and ground state.", "r²SCAN+U can choose the wrong magnetic order, or give one to a crystal that really has none."], "caution": "Some of these results are doubtful; see the notes after them.", "structure": {"cell": {"a": 6.493, "b": 6.819, "c": 7.164, "alpha": 98.63, "beta": 116.58, "gamma": 110.16}, "sites": [["Cs", "2i", 0.2255, 0.367, 0.6315], ["Cu", "1a", 0, 0, 0], ["Cu", "1c", 0, 0.5, 0], ["Cu", "1d", 0.5, 0, 0], ["Co", "1f", 0.5, 0, 0.5], ["F", "2i", 0.1354, 0.7193, 0.9029], ["F", "2i", 0.1828, 0.028, 0.3006], ["F", "2i", 0.2849, 0.6629, 0.3022], ["F", "2i", 0.319, 0.1823, 0.0235], ["F", "2i", 0.3501, 0.9509, 0.6928]], "relaxed_in": "r²SCAN+U (U = 2.3 eV on Co)", "starting_structure": "a calculated one from the Alexandria database"}, "values": {"electron_mass_mₑ": 6.3, "electron_masses_by_direction_mₑ": {"at 10° from c": 4.5, "at 9° from the normal to the bc plane": 5.0, "at 18° from b": 18}, "electron_density_of_states_mass_mₑ": 5.1, "effective_density_of_conduction_states_at_300_K_per_cm3": 2.9e+20, "conduction_bottom_at": "Γ", "distance_to_the_next_conduction_band_of_its_spin_eV": 0.16, "distance_to_the_conduction_bottom_of_the_other_spin_eV": 2.56, "hole_mass_mₑ": 7.1, "hole_masses_by_direction_mₑ": {"at 19° from [110]": 2.9, "at 18° from b": 14, "at 2° from the normal to the ab plane": "over 50"}, "hole_density_of_states_mass_mₑ": 6.2, "effective_density_of_valence_states_at_300_K_per_cm3": 3.8e+20, "valence_top_at": "zone-boundary point k = (0, 0.5, 0)", "distance_to_the_next_valence_band_of_its_spin_eV": 0.54, "distance_to_the_valence_top_of_the_other_spin_eV": 0.24}, "ground_state": {"method": "r²SCAN+U", "program": "dft", "energy_above_hull_meV_per_atom": 0, "magnetic_order": "ferrimagnetic"}, "notes_on_the_results": {"notes": ["Holes, whose edge lies at the zone-boundary point k = (0, 0.5, 0): 2.87 mₑ at 19° from [110], 14.4 at 18° from b and 150 at 2° from the normal to the ab plane, with a harmonic mean of 7.08. Their density-of-states mass, that of one band with both spins which would hold as many carriers as all their valleys do, is 6.16 mₑ. At the edge's own wavevector, the next band of its spin lies 0.67 eV lower. Among the states within 0.1 eV of the edge, that vertical distance falls to about 0.54 eV. The other spin's edge lies about 0.24 eV lower.", "HSE06 puts the valence top at Γ, so the holes' masses may differ from these.", "The gap of these bands, 1.15 eV, is well under HSE06's, 3.21, but HSE06 can overstate the gaps of such compounds, so either may be the nearer.", "The remaining notes are on the crystal's structure and ground state.", "The crystal has moments on Cu, which has no U, and in our tests on such compounds the gap in r²SCAN+U was typically a third of HSE06's."], "on_the_method": {"known_error": "We have no test on magnets or on bands as narrow as its electrons' and holes', whose masses depend strongly on the functional and the U, and whose real carriers often hop as small polarons."}}, "run_times": {"this_property": ["r²SCAN+U single point with band energies, 6 runs (16 atoms, 180 k-points, spin-polarised): from 33 s (bands at 1 k-point) to 2.0 min (bands at 320 k-points) on 16 vCPUs, summing to 5.7 min.", "BoltzTraP2, band interpolation and Boltzmann transport (16 atoms, 6 bands, 435 irreducible k-points): 11 s on 4 vCPUs (AMD EPYC).", "Together these used 91 vCPU-minutes."]}}